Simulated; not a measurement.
{"formula": "LaPdCd2", "space_group": "Cmcm", "property": "surface energy and work function", "of": {"face": "(1 1 2)", "termination": "PdCd, with LaCd at 0.51 Å beneath it as cut"}, "method": {"name": "r²SCAN on a slab", "program": "dft", "known_error": "In our r²SCAN tests, work functions were 0.2 eV too low on average and up to 0.7 (37 faces of 16 crystals), and five elements' mean surface energies within 21% of measurement; compounds' are untested."}, "notes": ["The surface stress is rough: in our test on one face of a metal, it went from 0.8 to 1.9 N/m with the mesh and the thickness.", "The cut breaks 15.6 La–Cd (3.39 to 3.48 Å), 9.4 Pd–Cd (2.85 to 2.87 Å), 6.2 Cd–Cd (3.13 to 3.39 Å) and 3.1 La–Pd (3.09 Å) bonds per nm², for the two new faces together.", "The slab is bare and stoichiometric. A learned potential (PET-OMat) chose its cut and starting positions, from which r²SCAN relaxed it. A reconstruction may have been missed, and no other thickness was tried."], "values": {"surface_energy_J_per_m2": 0.97, "work_function_eV": 3.58, "tensile_surface_stress_averaged_over_directions_N_per_m": 0.7, "outer_atoms_move_out_from_slab_middle_A": {"Pd": -0.24, "Cd": -0.14}}, "structure": {"cell": {"a": 4.345, "b": 10.132, "c": 8.444}, "sites": [["La", "4c", 0, 0.0635, 0.25], ["Pd", "4c", 0, 0.7807, 0.25], ["Cd", "8f", 0, 0.3537, 0.0492]], "relaxed_in": "r²SCAN", "starting_structure": "a calculated one from the Materials Project", "slab": {"atoms": 32, "thickness_A": 11.6, "surface_cell": {"a": 5.51, "b": 11.81, "gamma": 100.2}}}, "ground_state": {"method": "r²SCAN", "program": "dft", "energy_above_hull_meV_per_atom": 0, "magnetic_order": "none"}, "run_times": {"this_property": ["The learned potential PET-OMat, first guess at the structure, which DFT may not use (8 atoms): 15 s on 4 vCPUs (AMD EPYC).", "The learned potential PET-OMat, screening and relaxations of candidate slabs, 3 runs (at most 112 atoms): from 35 s (1 face) to 2.9 min (14 faces) on 16 vCPUs (AMD EPYC), summing to 4.1 min.", "r²SCAN relaxation in a fixed cell, 3 runs (cell with vacuum, 4 steps): from 21 s (16 atoms, 81 k-points) to 72 s (32 atoms, 28 k-points) on 16 vCPUs, summing to 2.4 min.", "r²SCAN single point, 6 runs: from 13 s (8 atoms, 1,352 k-points) to 87 s (32 atoms, 50 k-points, cell with vacuum) on 16 vCPUs, summing to 3.8 min.", "Together these used 2.8 vCPU-hours.", "These runs were for 3 cuts of its faces together."]}}